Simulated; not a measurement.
{"formula": "AgCd2InSe4", "space_group": "I-42m", "property": "point defect", "of": {"defect": "Cd vacancy"}, "method": {"name": "HSE06 supercell at one k-point, with the atoms held where r²SCAN+rVV10 left them after a search in PBEsol, and corrected for its size", "program": "VASP 6.6.1, with our DFT code for the band gap and the permittivities, and pydefect 0.10.1 for the correction", "known_error": "This sort of defect wasn't checked systematically, but donors' levels deeper than 0.1 eV were 0.3 eV from measured ones on average, and anion vacancies' 0.5 eV; it binds localised holes less deeply than our study in r²SCAN, by up to 2 eV in the widest gaps."}, "notes": ["Charges from +4 to −2 were calculated, in a supercell of 48 atoms whose images lie 11.4 Å apart. There, at one mean-value k-point, away from Γ, VASP relaxed 34 defect structures with PBEsol, and then, with r²SCAN+rVV10, the best at each charge that the defect held. A relaxation stops, often at its first step in the second functional, once it is predicted to gain under 4 meV more in the first or 8 meV in the second, and that gain is counted. One that runs out of steps may have up to 50 meV left. The size correction (after Kumagai and Oba) uses a static permittivity of 10.4 to 10.6 by axis.", "Only the nearest neighbours are listed, so longer bonds may be left out.", "The remaining notes are on the crystal's structure and ground state.", "r²SCAN+rVV10 puts Cu's and Ag's filled d levels too high, so such a compound's gap is typically 0.6 to 1.1 eV too narrow, and can close."], "caution": "Some of these results are doubtful; see the notes after them.", "structure": {"cell": {"a": 6.115, "c": 11.978}, "sites": [["Ag", "2a", 0, 0, 0], ["Cd", "4d", 0, 0.5, 0.25], ["In", "2b", 0, 0, 0.5], ["Se", "8i", 0.2468, 0.2468, 0.3769]], "relaxed_in": "r²SCAN+rVV10", "starting_structure": "a calculated one from the Alexandria database"}, "values": {"host_band_gap_eV": 1.19, "stable_charges": [0, -1, -2], "further_charges_may_be_stable": true, "transition_levels": [{"charges": "0/-1", "above_valence_band_eV": null, "below_conduction_band_eV": null}, {"charges": "-1/-2", "above_valence_band_eV": 0.53, "below_conduction_band_eV": 0.67}]}, "ground_state": {"method": "r²SCAN+rVV10", "program": "our DFT code", "energy_above_hull_meV_per_atom": 1, "magnetic_order": "none"}, "notes_on_the_results": {"notes": ["VASP then ran HSE06 on five of the defect's structures and on the perfect cell, with the atoms held. Those are the states that were stable in r²SCAN or might become so, and the hybrid hasn't tested any other charge. The valence-band top is the perfect cell's highest level, moved by r²SCAN's step from its k-point to the true top, and the gap of 1.2 eV is HSE06's by our DFT code.", "A carrier that is widely spread in r²SCAN isn't shown to be localised in the hybrid. In so small a cell its exchange with itself and the size correction then make its level too deep, so that isn't settled. In our tests such acceptors came out 0.15 to 0.35 eV deeper than measured.", "A charge of +2 isn't counted, since its last carriers may belong to the host, and stay near the defect only in so small a cell. But it may be a real state of the defect.", "As the Fermi level rises through the gap, the defect's charge seems to go from +2 to 0, then −1, then −2. (+2/0) isn't settled, and came out 0.19 eV above the valence-band top and 1.00 eV below the conduction-band bottom. It takes more than one electron at once, and there the charge +1 lies at most 0.19 eV higher (which is what a free hole adds to the charge of 0), so the size of any negative U isn't known. (0/−1) isn't settled, and came out 0.41 eV above the valence-band top and 0.78 eV below the conduction-band bottom. (−1/−2) lies 0.53 eV above the valence-band top and 0.67 eV below the conduction-band bottom.", "Counting from the valence-band top, the study from r²SCAN+rVV10's energies, in the same gap, has (+2/0) not settled; (0/−1) not settled; (−1/−2) at 0.66 eV. That study's energy at a charge of −1 isn't plain r²SCAN's, whose self-interaction tends to spread a carrier. The trapped hole's energy is taken from its orbital, as calculated in the same structure without that carrier. Not all of that study's levels are settled.", "At a charge of −2, its 4 nearest Se (at first 2.64 Å away) move about 0.3 Å inwards. At a charge of −1, with one unpaired electron and 35% of the atoms' spin on one Se, its 4 nearest Se (at first 2.64 Å away) move by up to 0.4 Å inwards. At a charge of 0, one Se atom nearby moves 1.0 Å towards the site, and then has 1 Se at 2.41 Å, 1 Ag at 2.62 Å and 1 In at 2.67 Å, while one other Se atom moves 1.0 Å towards the site. At a charge of +2, one Se atom nearby moves 2.1 Å towards the site, and then has 2 Se at 2.38 to 2.45 Å and 1 Ag at 2.69 Å.", "With self-interaction taken out, the study in r²SCAN traps a hole 0.66 eV from the valence-band top, at a charge of −1. Methods can differ by half an eV or more on such a carrier, even on one structure.", "At a charge of 0 or above, the vacancy's holes can bond the anions around it in many ways. So further starting structures brought those anions together, or moved one towards the empty site. The most promising new structures, if any, were also relaxed in r²SCAN+rVV10, and count where it finds them clearly lower. A still lower one isn't ruled out. That near the valence-band top, and at so high a charge, (+2/0) may not lie in the gap at all, given the error of the correction for the cell's size."]}, "run_times": {"this_property": ["Our DFT code, r²SCAN single point, 2 runs (8 atoms): 6 s (75 k-points) and 12 s (200 k-points) on 4 vCPUs (Intel Xeon 6975P-C).", "Our DFT code, r²SCAN single point with band energies, 3 runs (8 atoms): from 8 s (75 k-points, bands at 4 k-points) to 14 s (5×5×5 k-mesh, bands at 70 k-points) on 4 vCPUs, summing to 31 s.", "Our DFT code, HSE06 single point (8 atoms, 75 k-points): 36 s on 16 vCPUs (AMD EPYC).", "Our DFT code, r²SCAN DFPT Γ-point phonons, permittivity and Born charges with their ground state (8 atoms, 200 k-points, further k-points of its own for the field's response): 4.3 min on 4 vCPUs (Intel Xeon 6975P-C).", "pydefect, finite-size charge corrections, 46 runs: 2 to 4 s each on 4 vCPUs, summing to 1.8 min.", "Its runs, timed or not, include those on the perfect crystal, and the semilocal search for the defect's structures."]}}